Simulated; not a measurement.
{"formula": "CaBi2S4", "space_group": "Cmcm", "property": "refractive index and optical absorption", "method": {"name": "r²SCAN+rVV10 by independent particles, moved to HSE06's gap, without excitons, local fields, phonons or spin–orbit coupling", "program": "dft", "known_error": "In our test on PbTe, whose gap spin–orbit coupling nearly closes, this method falsely made it a solar cell of 28% efficiency."}, "notes": ["If p, d or f levels of Bi form a band edge, spin–orbit coupling mixes them, which can shrink the spread between polarisations.", "The onsets share the error of HSE06's gap. In our tests on 56 compounds of Tl, Pb or Bi, HSE06 without spin–orbit coupling missed the measured gap by 0.5 eV on average, and was usually too wide.", "Coordinates of k are in the reciprocal axes of the conventional cell.", "The remaining notes are on the crystal's structure and ground state.", "Without spin–orbit coupling, the gap in r²SCAN+rVV10 of a compound of Pb, Bi or Po can be far wider than the real one, as it is in PbTe and Bi₂Te₃.", "With spin–orbit coupling a gap in r²SCAN+rVV10 is usually too narrow, so it needn't be nearer the real one than the gap without."], "caution": "Some of these results are doubtful; see the notes after them.", "structure": {"cell": {"a": 3.94, "b": 13.119, "c": 13.495}, "sites": [["Ca", "4c", 0, 0.1151, 0.25], ["Bi", "8f", 0, 0.366, 0.0739], ["S", "4a", 0, 0, 0], ["S", "4c", 0, 0.4659, 0.25], ["S", "8f", 0, 0.2766, 0.6217]], "relaxed_in": "r²SCAN+rVV10", "starting_structure": "a calculated one from the Alexandria database"}, "values": {"refractive_index_at_long_wavelengths": 3.25, "electronic_permittivity": 10.5, "refractive_index_at_589_nm": 3.91, "refractive_index_at_589_nm_by_polarisation": {"along a": 4.22, "along b": 3.86, "along c": 3.64}, "birefringence_at_long_wavelengths": 0.226, "birefringence_at_589_nm": 0.584, "abbe_number": null, "onset_of_direct_absorption_at_1_per_μm_eV": 1.89, "onset_above_band_gap_eV": 0.19, "onset_of_direct_absorption_at_10_per_μm_eV": 2.51, "direct_absorption_at_589_nm_per_μm": 2.9, "efficiency_of_an_ideal_solar_cell_0.5_μm_thick_by_direct_absorption_percent": 23.0}, "ground_state": {"method": "r²SCAN+rVV10", "program": "dft", "energy_above_hull_meV_per_atom": 49, "magnetic_order": "none"}, "notes_on_the_results": {"notes": ["Spin–orbit coupling takes much of HSE06's gap, so this spectrum, which lacks it, may be far from the real one.", "Every transition is moved up by 0.29 eV, which makes the least direct gap 1.73 eV, as in HSE06. The band gap in HSE06 is 1.70 eV, and without phonons nothing is absorbed between the two.", "The transition across r²SCAN+rVV10's least direct gap, at the zone-boundary point k = (0, 1, 0), is allowed: its Kane energy 2|p|²/m is 1.04 eV, as a mean over polarisations (0.00 along a, 3.1 along b and 0.00 along c).", "Some polarisation reaches 1 per μm at 1.80 eV, and at 2.08 eV all of them do, a spread of 0.27 eV. By axis, it is first reached at 2.08 eV along a, 1.80 eV along b and 1.86 eV along c.", "Up to 9 eV, the mean ε₂, smoothed by 0.1 eV, has a peak of 23 at 3.7 eV.", "Light of 589 nm lies above the direct gap, so the index there is the real part of a complex one, which we haven't tested and which can change fast with the wavelength. The mean index rises by 0.7545 from 656 to 486 nm, for an Abbe number of 3.9, which doesn't count, since the crystal absorbs at or near those wavelengths.", "Sunlight (AM1.5G) offers 22.5 mA/cm² above the band gap of 1.70 eV, of which a film 500 nm thick on a mirror, with no reflection at its front, absorbs 18.0. With only the radiative loss of a perfect absorber with that gap, a film's efficiency would be 23.0%.", "Spin–orbit coupling, which is left out, narrows the least direct gap by 0.94 eV, and may move the onsets by as much. The absorption at 589 nm could then be much stronger. A solar cell's efficiency could be far from this one."]}, "run_times": {"this_property": ["HSE06 single point with band energies (14 atoms, 40 k-points, bands at 7 k-points): 20 s on 16 vCPUs (AMD EPYC).", "r²SCAN+rVV10 single point with independent-particle optics (14 atoms, 80 k-points, 40-point k-mesh for the optics, 138 bands, k·p interpolation between the k-points): 68 s on 4 vCPUs (AMD EPYC).", "r²SCAN+rVV10 single point with independent-particle optics (14 atoms, 80 k-points, 1 k-point for the optics, 32 empty bands): 37 s on 4 vCPUs (AMD EPYC).", "Together these used 12 vCPU-minutes."]}}